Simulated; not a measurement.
{"reaction": "[GaMe2Et]2 → 2 GaMe2Et", "what": "Splitting the dimer of ethyldimethylgallium, in the gas", "ligands": {"Me": "methyl", "Et": "ethyl"}, "about": "Each species is calculated as one uncharged molecule in vacuum, in its lowest form found, whatever its form in a real solid, liquid or vapour. Molecules are chosen to fill series, and some have never been made.", "series": ["Splitting the dimer of MMe2Et, in the gas", "Splitting the dimer of GaEtZ2, in the gas", "Splitting the dimer of GaMe2Z, in the gas"], "method": {"program": "The DFT code, in Gaussian basis sets, with all electrons and scalar relativity (X2C).", "structures": "Shapes, conformers and spins were searched with the learned potential OrbMol-v2. The lowest few of each spin were then relaxed in PBE0-D3(BJ), which also gave the harmonic vibrations. That used x2c-TZVPPall on C and H, and the energies' basis on other atoms.", "energies": "Single points on those structures, each with a search for lower electronic states, in x2c-TZVPPall (quadruple zeta from K on) with added diffuse functions, and with no counterpoise correction. Open shells are unrestricted, and so is a singlet where that lowers it. Each species has the spin that is lowest in ωB97M-V, which is the main method. ωB97M(2) is a double hybrid.", "CCSD(T)": "On restricted Hartree–Fock orbitals, in x2c-TZVPPall, plus MP2's change on going to x2c-QZVPPall with added diffuse functions. Hf to Hg instead have cc-pwCVTZ-PP and cc-pwCVQZ-PP, with core potentials. The valence is correlated, with any shells just under it, and the rest is frozen. It isn't extrapolated to a complete basis.", "thermal_terms": "An ideal gas at 1 bar, of rigid rotors with PBE0-D3(BJ)'s unscaled harmonic vibrations. The entropy of modes under about 100 cm⁻¹ is damped by Grimme's formula. Only one conformer counts, so entropies and free energies of floppy molecules are rough. All the methods share these terms, and the spin–orbit shift.", "charges_and_bond_orders": "Intrinsic charges and spin populations come from the DFT code's own form of intrinsic atomic orbitals, and bond orders are Wiberg–Mayer indices in similar orbitals.", "spin_orbit_coupling": "Only degenerate radicals' first-order lowering is counted, from their PBE0 orbitals, or for a free atom from the DFT code's built-in PBE atom."}, "check_against_measurements": "On 20 measured enthalpies of splitting dimers (halides of Li, Na, K, Al, Ga, In, Sn and Fe, and Al2Me6), ωB97M-V is off by a mean of 5 kJ/mol (3.1%), and passes the marks that were set beforehand. Its changes between like molecules are 14% off, and 28 of the 28 clear ones have the right sign. The other methods' mean errors are PBE0-D3(BJ) 3.7%, r²SCAN-D4 3.7%, ωB97M(2) 2.9%, CCSD(T) 1.5% on 12. CCSD(T)'s leaves out 2 cases with a free Cu atom or opposed spins, withheld by a rule made after this check showed that such values can be far off.", "check_of_the_search": "Of 139 random reactions that were searched again, with 2.5 times the effort and other random starts, 0 of 263 species and 2 of 32 saddles came out over 4 kJ/mol lower. The largest fall in a barrier was 41 kJ/mol (13%). The reaction enthalpies moved by a mean of 0.1 kJ/mol (0.04%). That leaves out 1 whose repeat hadn't ended.", "products_less_reactants": {"enthalpy_at_298_K_kJ_per_mol": {"ωB97M-V": 25.7, "PBE0-D3(BJ)": 29.2, "r²SCAN-D4": 33.9, "ωB97M(2)": 26.2, "CCSD(T)": 30.3}, "agreement": "The 5 values agree on its sign. They span 8 kJ/mol, or 32% of ωB97M-V's.", "its_parts_kJ_per_mol": {"ωB97M-V electronic energy": 33.8, "spin–orbit shift": 0.0, "PBE0-D3(BJ) zero-point energy": -10.4, "heating to 298 K": 2.3}, "PBE0-D3(BJ)_entropy_at_298_K_J_per_mol_K": 214, "ωB97M-V_Gibbs_energy_at_1_bar_kJ_per_mol": {"298 K": -38, "500 K": -80, "700 K": -120}, "D3(BJ)_dispersion's_part_of_PBE0's_value_kJ_per_mol": 30.8}, "ceilings_on_the_rate": {"method": "A rough ceiling, as no path was searched: the equilibrium constant, times the rate at which the two products would rejoin if every collision of hard spheres 5 Å across did so, and at most kT/h. A barrier to rejoining, a change of spin or the need to line up makes the real rate lower, perhaps by powers of ten. It's the forward rate alone, in the high-pressure limit, so a small molecule at a reactor's pressure can be far slower, and a surface far faster. The rates aren't checked against measurements, and an error of 10 kJ/mol changes one 8-fold at 300 °C. The methods share their entropies, whose error can be tenfold too, and isn't in the spread.", "200 °C": "In every method it's at the cap that kT/h sets, 10^13.0 per s, so the energies don't limit it.", "300 °C": "In every method it's at the cap that kT/h sets, 10^13.1 per s, so the energies don't limit it.", "400 °C": "In every method it's at the cap that kT/h sets, 10^13.1 per s, so the energies don't limit it."}, "species": [{"species": "[GaMe2Et]2", "name": "ethyldimethylgallium dimer", "formula": "C8H22Ga2", "spin": "singlet", "starts_relaxed": {"by the learned potential": 64, "by DFT, until clearly higher": 4}, "in_PBE0-D3(BJ)": {"bonds_to_the_centre": [{"ligand": "Me", "count": 2, "distances_Å": {"Ga–C": 1.964}, "bond_order": 0.88, "relaxed_force_constant_N_per_m": 229, "ligand's_intrinsic_charge_e": -0.3}, {"ligand": "Me", "count": 2, "binds": "bridging", "distances_Å": {"Ga–C": [2.154, 2.246]}, "sum_of_those_bonds'_orders": 0.91, "ligand's_intrinsic_charge_e": -0.24}, {"ligand": "Et", "count": 2, "distances_Å": {"Ga–C": 1.97}, "bond_order": 0.87, "relaxed_force_constant_N_per_m": 224, "ligand's_intrinsic_charge_e": -0.27}], "angles_degrees": {"C–Ga–C": [100, 106, 107, 110, 125]}, "distance_between_the_centres_Å": 2.562, "bond_order_between_the_centres": 0.23, "centre's_charge_e": {"intrinsic": 0.81, "Bader": 1.31}, "dipole_moment_D": 0.14, "highest_filled_level_eV": -7.02, "orbital_gap_eV": 6.67, "zero_point_energy_kJ_per_mol": 721.2, "entropy_at_298_K_J_per_mol_K": 590, "strongest_harmonic_infrared_bands_[cm⁻¹,km/mol]": [[635, 115], [769, 101], [3030, 99], [3091, 98], [3108, 75]], "atoms_Å": "Ga 0.000 0.000 0.000; C 1.011 0.511 1.605; H 1.780 -0.230 1.832; H 0.348 0.575 2.470; H 1.498 1.479 1.481; C -1.468 1.514 -0.439; H -1.471 2.606 -0.513; H -2.250 1.124 -1.089; H -1.779 1.348 0.600; C -1.761 -1.839 -1.530; C -0.888 -1.735 -0.288; H -2.613 -1.157 -1.483; H -2.164 -2.847 -1.665; H -1.207 -1.592 -2.440; H -0.095 -2.489 -0.318; H -1.475 -1.962 0.608; Ga 0.311 1.821 -1.775; C -0.554 1.805 -3.534; H -1.273 2.622 -3.619; H 0.185 1.930 -4.327; H -1.083 0.866 -3.706; C 1.449 -0.008 -1.711; H 1.044 -0.752 -2.395; H 2.072 -0.513 -0.967; H 2.183 0.585 -2.270; C 2.873 3.072 -0.995; C 1.365 3.297 -0.991; H 3.261 2.932 -2.008; H 3.415 3.917 -0.561; H 3.147 2.184 -0.421; H 1.016 3.459 0.033; H 1.120 4.211 -1.541"}}, {"species": "GaMe2Et", "name": "ethyldimethylgallium", "formula": "C4H11Ga", "spin": "singlet", "starts_relaxed": {"by the learned potential": 24, "by DFT, until clearly higher": 2}, "in_PBE0-D3(BJ)": {"bonds_to_the_centre": [{"ligand": "Me", "count": 2, "distances_Å": {"Ga–C": 1.966}, "bond_order": 0.87, "relaxed_force_constant_N_per_m": 224, "ligand's_intrinsic_charge_e": -0.32}, {"ligand": "Et", "count": 1, "distances_Å": {"Ga–C": 1.971}, "bond_order": 0.86, "relaxed_force_constant_N_per_m": 220, "ligand's_intrinsic_charge_e": -0.3}], "angles_degrees": {"C–Ga–C": [119, 120, 121]}, "centre's_charge_e": {"intrinsic": 0.93, "Bader": 1.31}, "dipole_moment_D": 0.1, "highest_filled_level_eV": -7.0, "orbital_gap_eV": 6.46, "zero_point_energy_kJ_per_mol": 355.4, "entropy_at_298_K_J_per_mol_K": 402, "strongest_harmonic_infrared_bands_[cm⁻¹,km/mol]": [[565, 48], [576, 41], [708, 41], [776, 66], [3029, 70]], "atoms_Å": "Ga 0.000 0.000 0.000; C 1.900 -0.222 -0.453; H 2.381 0.714 -0.739; H 2.008 -0.931 -1.279; H 2.443 -0.645 0.396; C -1.029 -1.574 0.570; H -0.543 -2.063 1.418; H -2.054 -1.329 0.853; H -1.064 -2.309 -0.239; C 0.009 2.892 -0.663; C -0.863 1.768 -0.117; H 0.352 2.679 -1.678; H 0.904 3.038 -0.054; H -0.520 3.849 -0.695; H -1.227 2.014 0.887; H -1.771 1.651 -0.721"}}], "notes_on_the_results": {"remarks": ["The dimer is bridged by 2 Me."]}, "run_times": ["search over shapes, conformers and spins, with the learned potential OrbMol-v2, 2 runs (16 to 32 atoms): 38 to 846 s each on 4 vCPUs (AMD EPYC, Intel Xeon).", "PBE0-D3(BJ) relaxations and vibrations, in the DFT code (32 atoms): 660 s on 16 vCPUs (AMD EPYC).", "single points in four functionals, with PBE0's charges and bond orders, in the DFT code (32 atoms): 184 s on 16 vCPUs (AMD EPYC).", "PBE0-D3(BJ) relaxations and vibrations, in the DFT code (16 atoms): 135 s on 8 vCPUs (AMD EPYC).", "single points in four functionals, with PBE0's charges and bond orders, in the DFT code (16 atoms): 76 s on 8 vCPUs (AMD EPYC).", "CCSD(T) in a triple-zeta basis, and MP2 in a quadruple-zeta one, in the DFT code (32 atoms): 59 s on one H200.", "CCSD(T) in a triple-zeta basis, and MP2 in a quadruple-zeta one, in the DFT code (16 atoms): 74 s on 16 vCPUs (AMD EPYC)."]}